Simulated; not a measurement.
{"formula": "VAl", "space_group": "Cmmm", "property": "magnetic ground state among collinear orders", "method": {"name": "r²SCAN", "program": "dft", "known_error": "On metals of V to Ni other than oxides and halides in our tests, it told rightly whether a magnet has a net moment or is an antiferromagnet in 82 of 96, made strong magnets' net moments 14% too large on average, and gave moments to 13 of 22 that have no magnetic order. Its competing phases and elements may have used any of our builds. Put on one zero, their energies agreed within 0.13 meV per atom in nine of ten, but about one magnetic run in fifty ended in another state."}, "notes": ["The moments are spins alone, and a site's is that within a sphere whose radius is about 0.4 of its atom's shortest bond.", "r²SCAN can give a metal moments that are too large, or that the real one lacks, and can choose the wrong order.", "r²SCAN's large moments on V made several metals' volumes over 5% too large in our tests."], "caution": "Some of these results are doubtful; see the notes after them.", "values": {"magnetic_order": "antiferromagnetic", "kind_of_order_is_decided_in_this_method": true, "net_moment_μB_per_formula_unit": 0.0, "site_moments_μB": {"V": [1.55, -1.55]}, "list_of_orders": [{"order": "the ground state's order (spins opposed in all of the V–V pairs at 2.69 Å and all at 4.06 Å)", "energy_meV_per_magnetic_atom": -100}, {"order": "spins opposed in all of the V–V pairs at 2.69 Å and none at 4.06 Å", "energy_meV_per_magnetic_atom": -36}, {"order": "no moments", "energy_meV_per_magnetic_atom": 0}]}, "structure": {"cell": {"a": 3.479, "b": 4.114, "c": 4.062}, "sites": [["V", "2a", 0, 0, 0], ["Al", "2c", 0.5, 0, 0.5]], "relaxed_in": "r²SCAN", "starting_structure": "a calculated one from the Materials Project"}, "ground_state": {"method": "r²SCAN", "program": "dft", "energy_above_hull_meV_per_atom": 40}, "notes_on_the_results": {"notes": ["By their coarse meshes of k-points, the list's energies can be several meV off.", "The crystal lies 40 meV per atom above another structure of this formula, one from OQMD in space group P2_1/m.", "Spins are opposed in all of the V–V pairs at 2.69 Å and in none at 3.48 Å.", "This is the lowest state found from 14 collinear starts. The list's distances and energies, per V, are from rougher runs with fewer k-points, on one structure close to the final one. With the two compared states relaxed and with the full k-points, this state lies 58 meV per V below the state without moments."]}}